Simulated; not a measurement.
{"formula": "SnBiSb2", "space_group": "P4/mmm", "property": "optical response and colour of a metal", "method": {"name": "r²SCAN+rVV10", "program": "dft", "known_error": "In our tests on 21 metals, its reflectance near 633 nm missed the measured one by 4 percentage points in the median, but by 19 to 28 in copper, TiN and AuAl₂, and in an earlier test by 38 in VN."}, "notes": ["The spectrum is that of independent particles, without local fields or spin–orbit coupling. The free electrons' damping isn't calculated, but taken as 0.1 eV. The transitions between bands are smeared by 0.1 eV, and their lifetimes, which would smooth peaks and dips, are left out.", "A reflectance is a flat surface's at normal incidence, and the colour is that of its mirror reflection in daylight. They and ε are means over polarisations. The film is free-standing and has that mean ε, and the sunlight is AM1.5G. The sphere is far smaller than the wavelength, and a value for a range is a mean over photon energy.", "The lowest plasmon is taken as the first energy at which ε₁ rises through zero with an ε₂ under 2, or under 5 if that zero is sharp. The strongest peak of energy loss can lie far higher."], "values": {"unscreened_plasma_energy_of_free_electrons_eV": 8.46, "least_unscreened_plasma_energy_over_polarisations_eV": 8.2, "polarisation_of_plasmon_and_onset": "none, as they are those of the mean ε", "lowest_plasmon_eV": 5.11, "interband_onset_eV": null, "reflectance_percent": {"450 nm": 91, "550 nm": 90, "633 nm": 89, "650 nm": 89}, "permittivity_at_633_nm": {"ε1": -39, "ε2": 15}, "interband_ε2": {"0.5 eV": 174, "0.75 eV": 73, "1 eV": 54, "1.25 eV": 42, "1.5 eV": 34, "2 eV": 13, "3 eV": 2.9, "5 eV": 0.86}, "plasmonic_quality_−ε1/ε2_at_633_nm": 2.5, "colour_CIELAB": {"L*": 96, "a*": 0, "b*": -1, "C*": 1}, "sunlight_absorbed_by_an_opaque_piece_percent": 10, "daylight_through_a_10_nm_film_percent": 17, "width_of_hyperbolic_range_eV": 0.0, "absorption_of_a_small_sphere_in_water_um2_per_um3": {"400 to 700 nm": 3.9, "700 to 1350 nm": 1.2}, "mean_interband_ε2_from_800_to_2500_nm": 67}, "structure": {"cell": {"a": 4.396, "c": 6.226}, "sites": [["Sn", "1a", 0, 0, 0], ["Bi", "1d", 0.5, 0.5, 0.5], ["Sb", "1b", 0, 0, 0.5], ["Sb", "1c", 0.5, 0.5, 0]], "relaxed_in": "r²SCAN+rVV10", "starting_structure": "a calculated one from the Alexandria database"}, "ground_state": {"method": "r²SCAN+rVV10", "program": "dft", "energy_above_hull_meV_per_atom": 42, "magnetic_order": "none"}, "notes_on_the_results": {"notes": ["The free electrons' plasma energy is 8.46 eV (8.6 across c and 8.2 along c). With the transitions between bands, the lowest plasmon lies at 5.11 eV, where the mean ε₁ rises through zero and ε₂, with the free electrons' part, is 1.4. By axis, the lowest plasmons are: 5.14 eV across c and 5.07 eV along c.", "Up to 8 eV, the mean ε₂ of the transitions between bands has a local peak of 7.6 at 6.1 eV. It is already over 1 at 0.3 eV, the lowest energy that is looked at, so no onset is given. But it falls under 1 higher up. Counting only energies below 5 eV, it stays there longest from 3.99 eV, and that stretch ends at 5.04 eV. A clear window, in which it stays under 1 just above the plasmon, is looked for only where the plasmon lies under 5 eV.", "Between 0.5 and 5 eV, a small sphere of it in water absorbs with its most prominent peak at 4.56 eV, where its cross-section for each volume is 674 μm² per μm³ and ε is −3.5 + 0.69i. The sphere's plasmon needs ε₁ near −3.5 and a small ε₂.", "From 5.08 eV to 5.14 eV, ε₁ is negative for one polarisation and positive for another. But to count as hyperbolic it has to be larger in size than ε₂ in both, and no such range is 0.05 eV wide. Within that stretch it comes nearest at 5.09 eV, where ε is −0.25 + 1.4i across c and 0.17 + 1.0i along c."]}, "run_times": {"this_property": ["r²SCAN+rVV10 single point with independent-particle optics (4 atoms, 490 k-points, 245-point k-mesh for the optics, 64 bands, k·p interpolation between the k-points): 73 s on 4 vCPUs (Intel Xeon)."]}}